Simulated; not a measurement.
{"guest": "W", "face": "NiSi(010)", "about": "W in place of Si, from the face inwards. That bears on whether it gathers at the face of a growing film of NiSi, or is buried in it. The face was cut from the crystal with a = 5.16, b = 3.36, c = 5.60 Å, with Ni and Si outermost.", "method": "Plane-wave PAW DFT in VASP 6.6.1, with its usual datasets at 450 eV. rev-vdW-DF2 made the structures, from the proposals of the learned potential PET-MAD. RPBE, BEEF-vdW and r²SCAN+rVV10 are single points on those, with all lengths scaled to each one's own lattice. The face is an ideal one, in a small cell with no other defect, and energies are electronic unless they say otherwise. The slab is Ni28Si28, 10.0 Å thick with its lowest 16 atoms held, in a cell of 0.58 nm² by 23.6 Å. Its k-mesh is 3×3 for structures and 5×5 for energies, which are extrapolated from a Gaussian smearing of 0.2 eV, and have a dipole correction. The slab's runs have no spin, and each state was tested for a magnet from one start in rev-vdW-DF2. Against rev-vdW-DF2's, lengths are +1.0% in RPBE, +0.5% in BEEF-vdW, -0.8% in r²SCAN+rVV10. The guest is counted from solid W, and the atom that it replaces from solid Si, which needn't be in equilibrium with this compound.", "search": "One Si atom was replaced in each of 4 of its planes. At each site, PET-MAD relaxed 32 starts up to 1.5 Å off the site, and DFT the lowest one or two that stayed within 2.4 Å of it and left the other atoms on theirs. Any structure in which whole planes of the film had slid was set aside, even if lower, since these values are for the unfaulted film. The guest may be lower between the atoms, on top of the face, or where a neighbour has filled the site, none of which is sought here, and nor is any barrier.", "known_errors": ["Our check against measurements, mostly quoted ones, had only lone atoms in pure metals, with no halogen and only two on a lattice site. It added the interstitials' zero-point energies. For the deepest H's energy against the enthalpy of solution in the bulk, in 14 cases (H), rev-vdW-DF2 was off by a mean 0.11 eV (24% of their mean size), and by 21% in the changes between them, which met our mark. The first figure is 42% in RPBE, 52% in BEEF-vdW and 23% in r²SCAN+rVV10. For the face's state against the deepest, beside the enthalpy of segregation, in 15 cases (C, S, Si and H), rev-vdW-DF2 was off by a mean 0.29 eV (23% of their mean size), and by 56% in the changes between them, which missed our mark. The first figure is 25% in RPBE, 25% in BEEF-vdW and 30% in r²SCAN+rVV10. Those on a lattice site were off by 0.70 eV (50%) and 0.75 eV (79%), against measurements that we had marked beforehand as weak.", "In random samples, the differences between a case's states and tops moved by a mean 0.01 eV (1% of their mean size) and at most 0.10 eV, in 174 cases, with two more k-points each way in rev-vdW-DF2. Lone atoms' formation energies then moved by a mean 0.01 eV (1% of their mean size) and at most 0.14 eV, in 171 cases. The Bader charges' grid wasn't tested.", "Our DFT code, a second code with its own datasets, differed on the energies between states and tops by a mean 0.02 eV (1% of their mean size) and at most 0.14 eV, in 122 cases, and in r²SCAN+rVV10 by a mean 0.02 eV (1% of their mean size) and at most 0.15 eV, in 122 cases. It didn't repeat the formation energies.", "On lattice sites, a larger slab moved those differences in rev-vdW-DF2 by a mean 0.11 eV (13% of their mean size) and at most 0.53 eV, in 18 cases, and the formation energies by a mean 0.09 eV (5% of their mean size) and at most 0.59 eV, in 20 cases.", "Between the atoms, a larger slab moved those differences in rev-vdW-DF2 by a mean 0.08 eV (4% of their mean size) and at most 0.37 eV, in 9 cases, and the formation energies by a mean 0.05 eV (4% of their mean size) and at most 0.20 eV, in 9 cases.", "With three times the starts, on the same potential, 1 of 119 states and 1 of 15 tops were new or over 0.05 eV lower."], "sites": [{"site_under_the_outermost_atoms_Å": 0.0, "the_guest_lies": "in the site", "formation_energy_eV": {"rev-vdW-DF2": 2.89, "RPBE": 2.74, "BEEF-vdW": 2.75, "r²SCAN+rVV10": 2.95, "range": "0.21 eV, 7% of their mean size", "signs": "agree"}, "energy_over_that_at_5.0_Å_eV": {"rev-vdW-DF2": -0.35, "RPBE": -0.39, "BEEF-vdW": -0.4, "r²SCAN+rVV10": -0.47, "range": "0.12 eV, 30% of their mean size", "signs": "agree"}, "in_rev-vdW-DF2": {"move_off_the_site_Å": 0.41, "height_over_the_clean_face's_outermost_atoms_Å": 0.11, "nearest_neighbours_Å": {"Ni": [2.41, 2.48, 2.53, 2.62], "Si": [2.68, 2.69, 2.82]}, "bader_charge_e": 0.53, "largest_move_of_a_film_atom_Å": 0.35, "it_and_its_neighbours_Å": "W 0.00 0.00 0.11; Ni 1.31 -0.04 -1.91; Ni -1.00 -1.39 -1.69; Ni -1.25 2.20 0.00; Ni -2.61 -0.08 -0.07; Si 2.59 0.69 0.08; Si 0.25 2.06 -1.61; Si -0.54 -2.77 0.20"}}, {"site_under_the_outermost_atoms_Å": 1.6, "the_guest_lies": "in the site", "formation_energy_eV": {"rev-vdW-DF2": 2.11, "RPBE": 1.9, "BEEF-vdW": 1.88, "r²SCAN+rVV10": 2.17, "range": "0.29 eV, 14% of their mean size", "signs": "agree"}, "energy_over_that_at_5.0_Å_eV": {"rev-vdW-DF2": -1.12, "RPBE": -1.22, "BEEF-vdW": -1.27, "r²SCAN+rVV10": -1.25, "range": "0.15 eV, 12% of their mean size", "signs": "agree"}, "in_rev-vdW-DF2": {"move_off_the_site_Å": 0.65, "height_over_the_clean_face's_outermost_atoms_Å": -1.36, "nearest_neighbours_Å": {"Ni": [2.38, 2.51, 2.61, 2.61, 2.85, 2.85], "Si": [2.42, 2.57, 2.67, 2.87]}, "bader_charge_e": 0.39, "largest_move_of_a_film_atom_Å": 1.5, "it_and_its_neighbours_Å": "W 0.00 0.00 -1.36; Ni 1.25 1.31 0.18; Si -1.99 -0.57 -0.11; Ni -0.13 -1.21 -3.55; Si 1.84 -1.01 0.13; Ni -0.33 2.58 -1.57; Ni 1.11 1.21 -3.39; Si -0.93 -2.48 -1.69; Ni 1.42 -2.43 -1.77; Ni -2.58 1.22 -1.48; Si 2.65 1.07 -1.59"}}, {"site_under_the_outermost_atoms_Å": 3.3, "the_guest_lies": "in the site", "formation_energy_eV": {"rev-vdW-DF2": 2.54, "RPBE": 2.32, "BEEF-vdW": 2.27, "r²SCAN+rVV10": 2.61, "range": "0.34 eV, 14% of their mean size", "signs": "agree"}, "energy_over_that_at_5.0_Å_eV": {"rev-vdW-DF2": -0.69, "RPBE": -0.81, "BEEF-vdW": -0.88, "r²SCAN+rVV10": -0.81, "range": "0.19 eV, 24% of their mean size", "signs": "agree"}, "in_rev-vdW-DF2": {"move_off_the_site_Å": 0.64, "height_over_the_clean_face's_outermost_atoms_Å": -2.96, "nearest_neighbours_Å": {"Ni": [2.46, 2.49, 2.67, 2.7, 2.73, 2.83, 2.87], "Si": [2.49, 2.61, 2.75, 2.78, 2.95, 2.98]}, "bader_charge_e": 0.51, "largest_move_of_a_film_atom_Å": 1.0, "it_and_its_neighbours_Å": "W 0.00 0.00 -2.96; Ni -1.34 -1.46 -1.49; Si 0.24 2.11 -1.67; Ni 1.19 0.14 -5.14; Si 1.08 -1.84 -1.47; Ni -2.64 0.00 -3.31; Ni -1.14 -1.30 -5.04; Ni 1.89 0.27 -1.02; Si 2.56 0.94 -3.31; Si -0.37 0.22 -0.21; Ni -1.44 2.42 -3.28; Ni 2.52 -1.33 -3.33; Si 0.12 2.21 -4.91; Si -0.91 -2.82 -3.29"}}, {"site_under_the_outermost_atoms_Å": 5.0, "the_guest_lies": "in the site", "formation_energy_eV": {"rev-vdW-DF2": 3.24, "RPBE": 3.13, "BEEF-vdW": 3.15, "r²SCAN+rVV10": 3.42, "range": "0.29 eV, 9% of their mean size", "signs": "agree"}, "in_rev-vdW-DF2": {"move_off_the_site_Å": 0.37, "height_over_the_clean_face's_outermost_atoms_Å": -4.78, "nearest_neighbours_Å": {"Ni": [2.39, 2.39, 2.47, 2.53, 2.54, 2.62], "Si": [2.61, 2.76, 2.91]}, "bader_charge_e": 0.7, "largest_move_of_a_film_atom_Å": 0.46, "it_and_its_neighbours_Å": "W 0.00 0.00 -4.78; Ni 0.23 -1.35 -6.74; Ni 0.17 -1.55 -2.96; Ni 1.50 1.20 -3.22; Ni -2.28 1.09 -4.94; Ni -0.02 2.54 -4.93; Si -2.01 -0.47 -3.19; Ni 1.44 1.10 -6.66; Si -1.98 -0.44 -6.65; Si -0.46 -2.86 -4.93"}}], "doubts": ["Some of these results are doubtful; see the notes after them."], "notes_on_the_results": {"doubts": ["The state at 1.6 Å has one of the film's atoms 1.5 Å off its site, so its energy includes that rearrangement.", "The state at 1.6 Å isn't the lowest that was found. A structure with one of the film's atoms moved by over 1.5 Å lies 0.05 eV lower, in rev-vdW-DF2 on the structures' mesh, and such structures weren't sought for themselves."]}, "run_times": ["rev-vdW-DF2 single points on a crystal at several volumes in VASP, 3 runs (1 to 8 atoms): 395 to 1,259 s each on 16 vCPUs (AMD EPYC).", "RPBE single points on a crystal at several volumes in VASP, 3 runs (1 to 8 atoms): 21 to 200 s each on 16 vCPUs (AMD EPYC).", "BEEF-vdW single points on a crystal at several volumes in VASP, 3 runs (1 to 8 atoms): 228 to 592 s each on 16 vCPUs (AMD EPYC, Intel Xeon).", "r²SCAN+rVV10 single points on a crystal at several volumes in VASP, 3 runs (1 to 8 atoms): 94 to 719 s each on 16 vCPUs (AMD EPYC).", "a search with the learned potential PET-MAD, 5 runs (56 atoms): 50 to 115 s each on 16 vCPUs (AMD EPYC).", "rev-vdW-DF2 relaxation of a slab in VASP, with the learned potential PET-MAD choosing the steps, 9 runs (56 atoms): 355 to 1,116 s each on 16 vCPUs (AMD EPYC, Intel Xeon).", "rev-vdW-DF2 single point on a slab in VASP, with Bader's charges by critic2, 5 runs (56 atoms): 396 to 711 s each on 16 vCPUs (AMD EPYC, Intel Xeon).", "RPBE, BEEF-vdW and r²SCAN+rVV10 single points on a slab in VASP, 5 runs (56 atoms): 1,292 to 2,661 s each on 16 vCPUs (AMD EPYC, Intel Xeon).", "rev-vdW-DF2 test for spin in VASP, 5 runs (56 atoms): 1,123 to 4,806 s each on 16 vCPUs (AMD EPYC, Intel Xeon)."]}